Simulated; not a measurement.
{"formula": "Co3Ni2Ir6", "space_group": "P-1", "property": "altermagnetism and spin splitting", "method": {"name": "r²SCAN", "program": "dft", "known_error": "Its classing of a given order agreed with a second analysis for all 137 antiferromagnets in our tests, so it is as sure as the calculated order and structure."}, "notes": ["The values leave out spin–orbit coupling.", "The remaining notes are on the crystal's structure and ground state.", "r²SCAN puts the magnetic metals Cr, Fe and Co too low in energy beside many of their compounds, so one that has been made can seem unstable, most of all where that element is among its competing phases.", "r²SCAN can give a metal moments that are too large, or that the real one lacks, and can choose the wrong order."], "values": {"is_altermagnet": false, "largest_spin_moment_within_a_sphere_μB": 2.03}, "structure": {"cell": {"a": 4.547, "b": 5.88, "c": 5.915, "alpha": 107.7, "beta": 105.07, "gamma": 97.92}, "sites": [["Co", "1a", 0, 0, 0], ["Co", "2i", 0.3618, 0.2621, 0.453], ["Ni", "2i", 0.4557, 0.0876, 0.818], ["Ir", "2i", 0.0942, 0.8226, 0.3643], ["Ir", "2i", 0.1864, 0.6433, 0.7286], ["Ir", "2i", 0.2769, 0.4528, 0.0923]], "relaxed_in": "r²SCAN", "starting_structure": "a calculated one from the Alexandria database"}, "ground_state": {"method": "r²SCAN", "program": "dft", "energy_above_hull_meV_per_atom": 50, "magnetic_order": "antiferromagnetic"}, "notes_on_the_results": {"notes": ["In the calculated order, spins are parallel out to 2.62 Å, and opposed in all of the Co2–Co2 pairs at 2.73 Å and in none at 3.62 Å. An element's sites are numbered as they come in the structure. The real crystal's pattern can be another.", "It isn't an altermagnet, since a translation takes one spin's atoms to the other's, which makes the two spins' bands the same at every k-point. None of the orders that were searched is one."]}}